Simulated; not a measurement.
{"formula": "Y6Rh5Cu", "space_group": "Cmmm", "property": "Bader charges", "method": {"name": "r²SCAN, with Bader's analysis of the density", "program": "our DFT code", "known_error": "In our tests on over 100 crystals, our DFT code's and VASP's mean charges of an element differed by 0.01 e in the median, and by about 0.3 e at most, in perchlorates, where our DFT code's match a calculation with all the electrons."}, "notes": ["Sites are numbered by element in the order of the structure's list, and are given only where an element's atoms differ by 0.05 e or more.", "A Bader charge is not an oxidation state: in a salt it's usually smaller, and in an alloy it also counts how the atoms share the space.", "Our own script averages the atoms' charges, and gives any maximum of the density on a bond between two like atoms of a non-metal or metalloid to those atoms.", "Electrons between the atoms, as in an electride, count as an atom's unless the density has a maximum there."], "structure": {"cell": {"a": 4.843, "b": 14.552, "c": 6.835}, "sites": [["Y", "4k", 0, 0, 0.2474], ["Y", "8n", 0, 0.3324, 0.2493], ["Rh", "2b", 0.5, 0, 0], ["Rh", "4i", 0, 0.1675, 0], ["Rh", "4j", 0, 0.1658, 0.5], ["Cu", "2c", 0.5, 0, 0.5]], "relaxed_in": "r²SCAN", "starting_structure": "a calculated one from the Alexandria database"}, "values": {"mean_charges_e": {"Y": 1.6, "Rh": -1.7, "Cu": -1.1}, "charges_of_unlike_sites_e": {"Rh1": -1.76, "Rh2": -1.61, "Rh3": -1.75}, "mean_basin_volumes_Å3": {"Y": 14.8, "Rh": 26.1, "Cu": 21.4}}, "ground_state": {"method": "r²SCAN", "program": "our DFT code", "energy_above_hull_meV_per_atom": 12, "magnetic_order": "none"}, "run_times": {"this_property": ["Our DFT code, r²SCAN single point with Bader charges (12 atoms, 420 k-points): 14 s on 16 vCPUs (AMD EPYC)."]}}